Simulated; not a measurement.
{"formula": "Zn2CrV3O8", "space_group": "R-3", "property": "phonon spectrum", "method": {"name": "harmonic phonons by finite displacements in r²SCAN+U", "program": "The DFT code for the forces and phonopy 4.13 for the interpolation, with our own scripts for the force constants and sums", "known_error": "In our tests of r²SCAN on magnetic insulators, mostly with a U, the highest optical frequency at Γ, without any longitudinal shift, was typically 1% from the measured one and at worst 35% (17 crystals), and the entropy, which lacks the spins' part, up to 22% too low (4)."}, "notes": ["The force constants are from frozen waves at 4 distinct wavevectors, on a superlattice that is at least 11 Å across.", "The LO–TO splitting is from Born charges and ε∞ found by perturbation theory with PBEsol+U, on the crystal as relaxed in PBEsol+U, with a U of 2.8 eV on Cr and 2.4 eV on V, so the longitudinal modes and the highest frequency are less sure than the rest.", "The sums over the modes are given whether or not the crystal survives to each temperature, and leave out anharmonicity, thermal expansion and the spins' part.", "The forces are those of its calculated ferrimagnetic order at 0 K.", "An instability between the calculated wavevectors could be missed, as could a weak one to a uniform strain.", "The Debye temperature is that of a Debye spectrum with the same mean frequency, and can lie far from the usual one, which rests on the sound waves.", "The dispersion's lines are in the reciprocal axes of the conventional cell, and run from Γ up to the wave that doubles the primitive cell. A point with * is interpolated, which is least sure for the lowest branches, and can make a real mode imaginary. At ζ = 0 the longitudinal modes have their shift for that direction.", "Wavevectors q are in the reciprocal axes of the conventional cell.", "The remaining notes are on the crystal's structure and ground state.", "In our tests on oxides, the gap in r²SCAN with a U missed measured ones by 0.5 eV on average, and was about as often too wide as too narrow.", "r²SCAN+U can choose the wrong magnetic order, or give one to a crystal that really has none.", "With a U, an order of the d orbitals can distort a crystal far more than it really does."], "caution": "Some of these results are doubtful; see the notes after them.", "values": {"has_imaginary_modes": false, "highest_frequency_cm-1": 700, "optical_frequencies_at_gamma_cm-1": [166, 170, 170, 181, 182, 182, 189, 189, 191, 268, 268, 335, 343, 343, 375, 378, 378, 408, 422, 424, 424, 431, 431, 448, 448, 476, 478, 478, 490, 491, 491, 588, 588, 591, 599, 603, 603, 648, 682], "frequencies_at_zone_boundary_cm-1": {"q = (1/2, 0, 1/2)": [101, 105, 126, 128, 156, 167, 174, 183, 192, 232, 251, 255, 259, 264, 274, 315, 330, 379, 384, 390, 394, 422, 428, 433, 435, 444, 444, 456, 466, 472, 516, 525, 539, 541, 576, 577, 577, 585, 606, 635, 647, 698], "q = (0, 0, 3/2)": [103, 103, 131, 131, 152, 171, 171, 180, 192, 240, 240, 248, 267, 268, 268, 314, 314, 364, 385, 385, 395, 413, 421, 421, 437, 437, 454, 454, 476, 476, 525, 525, 536, 560, 577, 577, 579, 579, 618, 631, 658, 700], "q = (0, 1/2, 1)": [115, 117, 148, 148, 168, 169, 170, 175, 228, 245, 253, 253, 261, 263, 279, 281, 326, 339, 388, 388, 402, 416, 427, 440, 444, 445, 451, 457, 466, 468, 537, 541, 547, 550, 554, 568, 585, 591, 624, 624, 652, 656]}, "dispersion_cm-1": {"(ζ, 0, 0)": {"ζ = 0": [0, 0, 0, 166, 170, 178, 181, 182, 182, 189, 190, 191, 268, 273, 335, 343, 351, 375, 378, 378, 408, 422, 424, 431, 431, 433, 448, 473, 476, 478, 490, 491, 491, 541, 588, 588, 591, 599, 603, 648, 668, 682], "ζ = 3/4*": [93, 105, 138, 153, 155, 167, 175, 197, 202, 204, 206, 248, 261, 283, 298, 315, 317, 362, 387, 390, 392, 413, 424, 434, 438, 445, 447, 453, 467, 474, 519, 526, 534, 560, 576, 576, 581, 581, 612, 640, 649, 688], "ζ = 3/2": [115, 117, 148, 148, 168, 169, 170, 175, 228, 245, 253, 253, 261, 263, 279, 281, 326, 339, 388, 388, 402, 416, 427, 440, 444, 445, 451, 457, 466, 468, 537, 541, 547, 550, 554, 568, 585, 591, 624, 624, 652, 656]}, "(ζ, ζ, 0)": {"ζ = 0": [0, 0, 0, 166, 170, 178, 181, 182, 182, 189, 190, 191, 268, 273, 335, 343, 351, 375, 378, 378, 408, 422, 424, 431, 431, 433, 448, 473, 476, 478, 490, 491, 491, 541, 588, 588, 591, 599, 603, 648, 668, 682], "ζ = 1/3*": [121, 124, 135, 141, 159, 167, 172, 188, 209, 229, 237, 244, 262, 285, 287, 297, 317, 358, 385, 390, 401, 424, 426, 433, 438, 444, 449, 461, 465, 472, 532, 536, 540, 557, 560, 570, 577, 580, 614, 634, 648, 676], "ζ = 1/2": [115, 117, 148, 148, 168, 169, 170, 175, 228, 245, 253, 253, 261, 263, 279, 281, 326, 339, 388, 388, 402, 416, 427, 440, 444, 445, 451, 457, 466, 468, 537, 541, 547, 550, 554, 568, 585, 591, 624, 624, 652, 656]}, "(0, 0, ζ)": {"ζ = 0": [0, 0, 0, 170, 170, 173, 181, 182, 182, 189, 189, 194, 268, 268, 337, 343, 343, 375, 378, 378, 409, 422, 424, 424, 431, 431, 448, 448, 478, 478, 490, 491, 491, 563, 588, 588, 591, 603, 603, 648, 679, 682], "ζ = 3/4*": [56, 56, 122, 162, 162, 170, 175, 175, 187, 198, 209, 209, 274, 274, 322, 328, 328, 373, 382, 382, 396, 417, 424, 424, 433, 433, 454, 454, 469, 469, 510, 510, 510, 563, 582, 582, 593, 593, 606, 640, 667, 694], "ζ = 3/2": [103, 103, 131, 131, 152, 171, 171, 180, 192, 240, 240, 248, 267, 268, 268, 314, 314, 364, 385, 385, 395, 413, 421, 421, 437, 437, 454, 454, 476, 476, 525, 525, 536, 560, 577, 577, 579, 579, 618, 631, 658, 700]}}, "density_of_states": {"bin_width_cm-1": 40, "percent_of_modes": [0, 1, 3, 7, 10, 5, 7, 5, 4, 8, 10, 12, 2, 7, 10, 4, 4, 2]}, "mean_frequency_cm-1": 383, "mean_frequency_by_element_cm-1": {"Zn": 189, "Cr": 311, "V": 294, "O": 474}, "debye_temperature_of_the_mean_frequency_K": 735, "widest_gap_cm-1": 12, "branch_groups": [{"branches": 30, "range_cm-1": [0, 478], "kinetic_energy_percent": {"O": 44, "V": 27, "Zn": 20}}, {"branches": 12, "range_cm-1": [490, 700], "kinetic_energy_percent": {"O": 89}}], "zero_point_energy_meV_per_atom": 71.2, "vibrational_free_energy_meV_per_atom": {"50 K": 71, "100 K": 70, "200 K": 64, "298 K": 50, "600 K": -26, "1000 K": -182}, "vibrational_entropy_J_per_K_mol_atoms": {"50 K": 0.6, "100 K": 3.0, "200 K": 9.8, "298 K": 16.3, "600 K": 31.1, "1000 K": 43.2}, "isochoric_heat_capacity_J_per_K_mol_atoms": {"50 K": 1.6, "100 K": 6.0, "200 K": 14.0, "298 K": 18.5, "600 K": 23.0, "1000 K": 24.2}, "isochoric_specific_heat_at_298_K_J_per_g_K": 0.56, "mean_on_site_force_constant_N_per_m": {"Zn": 167, "Cr": 353, "V": 312, "O": 227}, "rms_displacement_along_one_axis_at_298_K_Å": {"Zn": 0.072, "Cr": 0.059, "V": 0.062, "O": 0.069}, "rms_displacement_along_one_axis_at_0_K_Å": {"Zn": 0.04, "Cr": 0.036, "V": 0.038, "O": 0.051}, "rms_displacement_by_axis_at_298_K_Å": {"Zn": {"c": 0.072, "perpendicular to c": 0.072}, "Cr": {"c": 0.057, "perpendicular to c": 0.06}, "V": {"c": 0.063, "perpendicular to c": 0.062}, "O": {"c": 0.068, "perpendicular to c": 0.07}}}, "structure": {"cell": {"a": 5.936, "c": 14.521}, "sites": [["Zn", "6c", 0, 0, 0.3749], ["Cr", "3a", 0, 0, 0], ["V", "9d", 0.5, 0, 0.5], ["O", "6c", 0, 0, 0.2388], ["O", "18f", 0.0279, 0.5061, 0.7517]], "relaxed_in": "r²SCAN+U (U = 1 eV on Cr and 1 eV on V)", "starting_structure": "a guess, made by putting other elements into another crystal's structure, and relaxing or resizing it with learned potentials"}, "ground_state": {"method": "r²SCAN+U", "program": "dft", "energy_above_hull_meV_per_atom": 2, "magnetic_order": "ferrimagnetic"}, "notes_on_the_results": {"notes": ["The optical frequencies at Γ are without the shift of the longitudinal modes, which takes none above the highest.", "The zone's boundary is listed only where a wave doubles the cell. The softest mode there has 33% of its kinetic energy on V, 30% on Zn, 25% on O and 13% on Cr, and moves the atoms mostly along c. V moves furthest.", "Its d or f orbitals are ordered, and how its modes split depends on which of their states the search found.", "The remaining notes are on the crystal's structure and ground state.", "The crystal's structure is within 0.1 Å of space group R-3m.", "The crystal's relaxation began in space group R-3m with 14 atoms in the primitive cell, and didn't keep that symmetry."]}, "run_times": {"this_property": ["r²SCAN+U single point, 74 runs (spin-polarised): from 9 s (14 atoms, 6×6×6 k-mesh) to 2.1 min (28 atoms, 108 k-points) on 16 vCPUs (AMD EPYC), summing to 90 min.", "PBEsol+U single point, 4 runs (14 atoms, spin-polarised): from 5 s (50 k-points, light settings) to 13 s (4×4×4 k-mesh) on 4 vCPUs (AMD EPYC), summing to 36 s.", "PBEsol+U search for the lowest filling of the orbitals, 2 runs (14 atoms, 16 k-points, spin-polarised, light settings): 5 to 46 s each on 4 vCPUs (AMD EPYC).", "PBEsol+U relaxation (14 atoms, 4×4×4 k-mesh, spin-polarised, 7 steps): 26 s on 4 vCPUs (AMD EPYC).", "PBEsol+U relaxation (14 atoms, 7×7×7 k-mesh, spin-polarised, 2 steps): 12 s on 16 vCPUs (AMD EPYC).", "PBEsol+U single point with band energies, 3 runs (14 atoms, 7×7×7 k-mesh, spin-polarised): from 8 s (bands at 30 k-points) to 15 s (bands at 83 k-points) on 16 vCPUs (AMD EPYC), summing to 33 s.", "PBEsol+U DFPT permittivity and Born charges with their ground state (14 atoms, 162 k-points, further k-points of its own for the field's response, spin-polarised): 79 s on 16 vCPUs (AMD EPYC).", "phonopy, phonon spectrum and thermal properties from given force constants (14 atoms): 4 s on 4 vCPUs (AMD EPYC).", "phonopy, phonon density of states from given force constants (14 atoms): 3 s on 4 vCPUs (AMD EPYC).", "phonopy, phonon dispersion from given force constants (14 atoms): 2 s on 4 vCPUs (AMD EPYC).", "Together these used 25 vCPU-hours."]}}